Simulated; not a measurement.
{"formula": "RbTaO3", "space_group": "C2/m", "property": "point defect", "of": {"defect": "O vacancy", "site": ["O", "4i", 0.1227, 0, 0.448]}, "method": {"name": "r²SCAN supercell at one k-point, searched from several starting structures in PBEsol, corrected for its size, and set against HSE06's band edges", "program": "VASP 6.6.1, with our DFT code for the band edges and the permittivity, and pydefect 0.10.1 for the correction", "known_error": "Seven anion vacancies' levels were 0.6 eV from measured ones on average; formation energies were 0.5 eV off for Schottky and Frenkel pairs, nearly all in halides, and a like calculation of neutral oxygen vacancies was 0.8 eV off."}, "notes": ["In such a compound of Ta, HSE06's gap may be too wide as well as too narrow, and the levels' depths err with it. The edges' error also passes into the formation energies of charged states, and of those with a shallow or localised carrier.", "The remaining notes are on the crystal's structure and ground state.", "In a wide-gap oxide of Ti, V, Nb, Ta, Mo or W, the gap in r²SCAN is typically 0 to 15% below the measured edge of absorption, by our tests."], "structure": {"cell": {"a": 9.614, "b": 8.52, "c": 8.169, "beta": 95.06}, "sites": [["Rb", "4g", 0, 0.234, 0], ["Rb", "4i", 0.3382, 0, 0.2608], ["Ta", "4h", 0, 0.1894, 0.5], ["Ta", "4i", 0.2604, 0, 0.6959], ["O", "4i", 0.1227, 0, 0.448], ["O", "4i", 0.3315, 0, 0.909], ["O", "8j", 0.1135, 0.34, 0.3977], ["O", "8j", 0.1197, 0.1672, 0.7111]], "relaxed_in": "r²SCAN", "starting_structure": "a measured one from the Crystallography Open Database"}, "values": {"host_band_gap_eV": 5.13, "stable_charges": [2, 1, 0], "transition_levels": [{"charges": "+2/+1", "above_valence_band_eV": 3.73, "below_conduction_band_eV": 1.4}, {"charges": "+1/0", "above_valence_band_eV": 4.07, "below_conduction_band_eV": 1.07}], "formation_energy_with_fermi_level_at_valence_band_top_eV": {"+2": -6.24, "+1": -2.51, "0": 1.55}, "formation_energy_with_fermi_level_in_mid_gap_eV": -1.11, "growth_for_these_energies": {"favours_the_defect": "most", "chemical_potentials_from_elements_at_0_K_eV": {"O": -4.62}, "in_equilibrium_with": ["elemental Ta", "solid Rb₈Ta₆O₁₉ from the Materials Project"]}, "opposite_growth": {"chemical_potentials_from_elements_at_0_K_eV": {"O": -1.1}, "in_equilibrium_with": ["O₂ gas at 1000 K and 1 bar"], "adds_to_formation_energy_eV": 3.52}, "unpaired_electrons": {"+2": 0, "+1": 1, "0": 0}, "capture_of_a_carrier": {"charge_before": 1, "captures": "hole", "zero_phonon_line_eV": 3.73, "relaxation_energy_eV": 1.32, "mean_phonon_energy_meV": 55, "huang_rhys_factor": 24.0, "classical_barrier_to_nonradiative_capture_eV": 1.09, "emission_peak_if_radiative_eV": 2.4, "emission_width_at_300_K_eV": 0.72}}, "ground_state": {"method": "r²SCAN", "program": "our DFT code", "energy_above_hull_meV_per_atom": 0, "magnetic_order": "none"}, "notes_on_the_results": {"notes": ["Charges from +2 to −2 were calculated, in a supercell of 60 atoms whose images lie 9.6 Å apart. There, at one mean-value k-point, away from Γ, VASP relaxed twelve defect structures with PBEsol, and then, with r²SCAN, the best at each charge that the defect held. A relaxation stops, often at its first step in the second functional, once it is predicted to gain under 4 meV more in the first or 8 meV in the second, and that gain is counted. One that runs out of steps may have up to 50 meV left. The size correction (after Kumagai and Oba) uses a static permittivity of 8 to 22 by axis. Of three sites it is on the one that is lowest at a charge of +2, by 0.18 and 0.38 eV in PBEsol. Its other charges were started only there, and on another site its levels may differ. Of the four sites that O has, only three were calculated.", "Aligned by the mean electrostatic potential, HSE06's valence-band top lies 0.73 eV below r²SCAN's, and its conduction-band bottom 0.31 eV above r²SCAN's, whose gap is 4.10 eV with the supercell's settings. These values leave out spin–orbit coupling, which narrows the ground state's gap by 0.03 eV. Unless it is said below, a deep level stays put while those edges move, so its depth changes by that edge's shift.", "At a charge of +2, its 3 nearest Ta (at first 2.06 to 2.32 Å away) move about 0.2 Å outwards. At a charge of +1, with one unpaired electron and 50% of the atoms' spin on two Ta and one Rb, its 3 nearest Ta (at first 2.06 to 2.32 Å away) move about 0.1 Å outwards. At a charge of 0, its 3 nearest Ta (at first 2.06 to 2.32 Å away) move by under 0.05 Å on average.", "At a charge of +1 the defect can capture a hole from the valence-band top, which frees 3.73 eV. The atoms then move, by 4.1 amu^½ Å in mass-weighted distance, and give 1.32 eV to phonons, so the emission peaks at 2.40 eV. Of that relaxation, 0.39 eV is the correction for the cell's size, mostly for the ions' polarisation beyond it. The motion and its forces are only those within the cell. By the forces that set off that motion, the phonons' mean energy is 55 meV, and so the Huang–Rhys factor is 24. That makes the band 0.64 eV wide at half its height in the cold, and 0.72 eV at 300 K. The two states' parabolas cross 1.1 eV up, which is the classical barrier to capture without light. Any error in HSE06's gap passes into these energies. Stiff modes rule the phonons' mean energy, so the Huang–Rhys factor is a lower bound. The hole is taken from its band's edge, though by this method it first traps itself in this crystal, by 0.85 eV, which would lower the zero-phonon line by as much. In our tests in GaN, this method's emission peaks were 0.15 to 0.9 eV too low.", "O₂ is taken as no richer than at 1000 K and 1 bar, and all else is at 0 K. With the Fermi level less than 3.12 eV above the valence-band top its energy is below zero, so it would form until it had pushed the Fermi level back."]}, "run_times": {"this_property": ["Our DFT code, r²SCAN single point (20 atoms, 32 k-points): 14 s on 4 vCPUs (Intel Xeon 6975P-C).", "Our DFT code, HSE06 single point with band energies (20 atoms, 18 k-points, bands at 4 k-points): 80 s on 16 vCPUs (AMD EPYC).", "Our DFT code, r²SCAN single point with band energies (20 atoms, 75 k-points, bands at 4 k-points): 17 s on 4 vCPUs (Intel Xeon Platinum 8488C).", "Our DFT code, r²SCAN DFPT Γ-point phonons, permittivity and Born charges with their ground state (20 atoms, 32 k-points, further k-points of its own for the field's response): 31 s on 16 vCPUs (AMD EPYC).", "pydefect, finite-size charge corrections, 14 runs: 2 to 4 s each on 4 vCPUs (AMD EPYC), summing to 41 s.", "Its runs, timed or not, include those on the perfect crystal, and any on an element, but not those behind its hull of competing phases."]}}